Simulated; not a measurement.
{"formula": "CoFeF5", "space_group": "Immm", "property": "orbital make-up of the electronic states", "method": {"name": "r²SCAN+U (U = 2.3 eV on Co and 2.5 eV on Fe), with Löwdin's projections of the states", "program": "our DFT code", "known_error": "In our tests on eleven compounds of Cr to Ni, VASP's U, which acts on other orbitals than our DFT code's, gave the d states 1 to 9 points more of the valence edge, in one made the lowest empty state another band's, and moved the d states' centre up by up to 0.4 eV and the anion's p down by up to 0.6 in the five where those were compared, while another choice of orbitals often changes a share by 10 to 60% of itself."}, "notes": ["Our DFT code projects the states on free atoms' orbitals, made orthogonal by Löwdin's method, and our own script averages over energy, so counts and shares are approximate.", "A shell's centre is the mean energy of the middle 80% of its filled states, over all its element's atoms, and its marks are the means around their 10% and 90% points. Its count includes its share of the bonds, so a formally empty shell has one too.", "What a shell has below the lowest energy that is counted, as in the 2s bands of N, O and F, is left out, so its count can be short.", "Energies are from the valence-band top, and states are counted down to −12 eV. A shell may have gaps between its marks, so its centre is a mean and needn't be a level. Weight in a distant band can pull a mark far out, and the centre too.", "The U lowers the filled states of the shell that it acts on and raises the empty ones, so these figures depend on its size.", "The shares of the highest filled and the lowest empty state are means over any states that are degenerate with them. Those within 0.3 eV can differ, since a flatter band nearby can outweigh that state.", "The rest of the states lies in shells that aren't named, such as most elements' outer s, or in no orbital, as between the atoms. Most metals' empty p shells aren't projected on, so their neighbours' counts and shares take in part of that weight.", "The remaining notes are on the crystal's structure and ground state.", "In our tests on five chlorides and bromides, the gap in r²SCAN with a U was up to 1.5 eV too narrow. We have tested no fluoride, whose gap may be several eV too narrow.", "r²SCAN+U can choose the wrong magnetic order, or give one to a crystal that really has none."], "caution": "The crystal's structure or ground state is in some doubt; see the notes after the results.", "values": {"filled_shells": {"Co 3d": {"electrons_per_atom": 7.1, "centre_eV": -2.32, "lower_mark_eV": -5.0, "upper_mark_eV": -0.2}, "Fe 3d": {"electrons_per_atom": 5.5, "centre_eV": -6.15, "lower_mark_eV": -7.9, "upper_mark_eV": -2.3}, "F 2p": {"electrons_per_atom": 5.7, "centre_eV": -3.61, "lower_mark_eV": -6.1, "upper_mark_eV": -2.0}}, "shares_within_0.3_eV_of_the_valence_band_top_percent": {"Co 3d": 83, "F 2p": 17}, "shares_within_0.3_eV_of_the_conduction_band_bottom_percent": {"Fe 3d": 92, "F 2p": 7, "the rest": 1}, "shares_of_the_highest_filled_state_percent": {"Co 3d": 82, "F 2p": 18}, "shares_of_the_lowest_empty_state_percent": {"Fe 3d": 92, "F 2p": 6, "Co 3d": 1, "the rest": 1}}, "structure": {"cell": {"a": 3.742, "b": 6.35, "c": 7.683}, "sites": [["Co", "2a", 0, 0, 0], ["Fe", "2c", 0.5, 0.5, 0], ["F", "2d", 0.5, 0, 0.5], ["F", "4h", 0, 0.3074, 0.5], ["F", "4i", 0, 0, 0.2495]], "relaxed_in": "r²SCAN+U (U = 2.3 eV on Co and 2.5 eV on Fe)", "starting_structure": "a calculated one from the Alexandria database"}, "ground_state": {"method": "r²SCAN+U", "program": "our DFT code", "energy_above_hull_meV_per_atom": 76, "magnetic_order": "antiferromagnetic"}, "notes_on_the_results": {"notes": ["The remaining notes are on the crystal's structure and ground state.", "In its magnetic order, a distortion strains the crystal by up to 1.5% and shifts atoms by up to 0.06 Å, which is averaged out in the structure that is given.", "The electrons with a U may settle in several states, and this is the lowest that a search found in this cell."]}, "run_times": {"this_property": ["Our DFT code, r²SCAN+U single point with density of states (14 atoms, 100 k-points, 1,296-point k-mesh for the density of states, spin-polarised): 36 s on 16 vCPUs (AMD EPYC)."]}}